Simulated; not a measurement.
{"formula": "Ba2Pd6GeBi", "space_group": "C2/m", "property": "plasma frequency and Fermi velocity", "method": {"name": "r²SCAN", "program": "The DFT code and BoltzTraP2 26.3.1", "known_error": "In our tests on 28 metals, its plasma frequencies missed the measured ones by 13% in the median and were mostly too high, most of all in the magnets Fe and FeSn, at 1.7 and 2.6 times the measured."}, "notes": ["BoltzTraP2 interpolated the bands from 1876 irreducible k-points. The sums over the Fermi surface are at 300 K, without spin–orbit coupling. The plasma frequency is Drude's, unscreened. All electrons are taken to have one mean free path λ, which isn't calculated. Correlations that make electrons heavier are left out."], "structure": {"cell": {"a": 12.269, "b": 5.762, "c": 8.576, "beta": 129.02}, "sites": [["Ba", "4i", 0.2558, 0, 0.7152], ["Pd", "4i", 0.2442, 0, 0.112], ["Pd", "8j", 0.0288, 0.2435, 0.7912], ["Ge", "2a", 0, 0, 0], ["Bi", "2d", 0, 0.5, 0.5]], "relaxed_in": "r²SCAN", "starting_structure": "a calculated one from the Alexandria database"}, "values": {"plasma_frequency_eV": 2.7, "rms_fermi_velocity_1e5_m_per_s": 4.06, "resistivity_times_mean_free_path_1e-16_ohm_m2": 29.7, "lowest_plasma_frequency_eV": 2.02, "highest_plasma_frequency_eV": 3.08, "resistivity_times_mean_free_path_along_best_axis_1e-16_ohm_m2": 24.4, "resistivity_times_mean_free_path_along_worst_axis_1e-16_ohm_m2": 49.9}, "ground_state": {"method": "r²SCAN", "program": "dft", "energy_above_hull_meV_per_atom": 33, "magnetic_order": "none"}, "notes_on_the_results": {"notes": ["The plasma frequency is 3.08 eV at 18° from the normal to the ab plane, 2.89 along b and 2.02 at 18° from a, with a root mean square of 2.70. On their own k-mesh, these sums have 0.40 states per eV and atom at the Fermi level.", "The resistivity times λ is 24.4 × 10⁻¹⁶ Ω m² at 18° from c, 25.0 along b and 49.9 at 18° from the normal to the bc plane, with a harmonic mean of 29.7."]}, "run_times": {"this_property": ["r²SCAN single point with band energies, 8 runs (10 atoms, 200 k-points): from 12 s (bands at 95 k-points) to 33 s (bands at 320 k-points) on 16 vCPUs (AMD EPYC), summing to 3.6 min.", "BoltzTraP2, band interpolation and Boltzmann transport, 4 runs (10 atoms, 3 bands): from 3 s (95 irreducible k-points) to 20 s (1,876 irreducible k-points) on 4 vCPUs (AMD EPYC), summing to 30 s.", "Together these used 60 vCPU-minutes."]}}